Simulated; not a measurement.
{"formula": "BaEuZnTe3", "space_group": "Cmcm", "property": "plasma frequency and Fermi velocity", "method": {"name": "r²SCAN+rVV10", "program": "The DFT code and BoltzTraP2 26.3.1", "known_error": "In our tests on 28 metals, its plasma frequencies missed the measured ones by 13% in the median and were mostly too high, most of all in the magnets Fe and FeSn, at 1.7 and 2.6 times the measured."}, "notes": ["BoltzTraP2 interpolated the bands from 258 irreducible k-points. The sums over the Fermi surface are at 300 K, without spin–orbit coupling. The plasma frequency is Drude's, unscreened. All electrons are taken to have one mean free path λ, which isn't calculated. Correlations that make electrons heavier are left out.", "These are the figures of the magnetic order that is given, and can change much with that order.", "The remaining notes are on the crystal's structure and ground state.", "r²SCAN can make the volume of a compound of divalent Eu 5% too small."], "caution": "Some of these results are doubtful; see the notes after them.", "structure": {"cell": {"a": 4.537, "b": 14.949, "c": 12.031}, "sites": [["Ba", "4c", 0, 0.2516, 0.25], ["Eu", "4a", 0, 0, 0], ["Zn", "4c", 0, 0.5384, 0.25], ["Te", "4c", 0, 0.9303, 0.25], ["Te", "8f", 0, 0.3566, 0.5729]], "relaxed_in": "r²SCAN+rVV10", "starting_structure": "a calculated one from the Open Quantum Materials Database"}, "values": {"plasma_frequency_eV": 0.36, "rms_fermi_velocity_1e5_m_per_s": 1.7, "resistivity_times_mean_free_path_1e-16_ohm_m2": null, "lowest_plasma_frequency_eV": 0.26, "highest_plasma_frequency_eV": 0.49, "resistivity_times_mean_free_path_along_best_axis_1e-16_ohm_m2": 585, "resistivity_times_mean_free_path_along_worst_axis_1e-16_ohm_m2": null, "spin_polarisation_of_current_percent": 87}, "ground_state": {"method": "r²SCAN+rVV10", "program": "dft", "energy_above_hull_meV_per_atom": 31, "magnetic_order": "ferromagnetic", "kind_of_order_is_decided_in_this_method": false}, "notes_on_the_results": {"notes": ["The plasma frequency is 0.49 eV along a, 0.27 along c and 0.26 along b, with a root mean square of 0.36.", "The resistivity times λ is 585 × 10⁻¹⁶ Ω m² along a, 1500 along c and 1900 along b, with a harmonic mean of 1000. A product of over 999 isn't given as a value, since it is only rough, and the k-mesh's noise can make it far too low.", "The mean plasma frequency is 0.34 eV for the majority spin and 0.09 eV for the minority spin, which add in squares. In these sums the two spins have 0.05 and 0.00 states per eV and atom. With one relaxation time, the current's spin polarisation is 87%, in favour of the majority spin.", "r²SCAN+rVV10 puts europium's filled 4f states too high, so the real crystal may be a semiconductor, with no Fermi surface.", "In this method it has few carriers, whose number rests on a slight overlap of the bands, so these figures are only rough.", "The remaining notes are on the crystal's structure and ground state.", "The magnetic order is undecided, since the lowest states are too close to rank with confidence.", "r²SCAN puts europium's filled 4f states too high, which often closes a gap, and then makes its magnetic order unreliable. In that functional the crystal's electrons nearly fill whole bands, so the real one may well be a semiconductor.", "r²SCAN+rVV10 can choose the wrong magnetic order in a metal."]}, "run_times": {"this_property": ["r²SCAN+rVV10 single point with band energies, 5 runs (12 atoms, 300 k-points, spin-polarised): from 76 s (bands at 114 k-points) to 2.6 min (bands at 320 k-points) on 16 vCPUs (Intel Xeon), summing to 9.4 min.", "BoltzTraP2, band interpolation and Boltzmann transport, 3 runs (12 atoms, 18 bands): from 4 s (50 irreducible k-points) to 5 s (258 irreducible k-points) on 4 vCPUs (Intel Xeon), summing to 13 s.", "Together these used 2.5 vCPU-hours."]}}